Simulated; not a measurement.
{"formula": "MnRhTeO6", "space_group": "P-31c", "property": "relaxed structure and formation energy", "method": {"name": "r²SCAN+U (U = 1.7 eV on Mn)", "program": "dft", "known_error": "On oxides and halides with a U in our tests, it missed measured formation enthalpies by 0.03 eV per atom and volumes by 1% on average. Its competing phases and elements may have used any of our builds. Put on one zero, their energies agreed within 0.13 meV per atom in nine of ten, but about one magnetic run in fifty ended in another state."}, "notes": ["A learned potential took the relaxation's first steps, and DFT finished it. No distortion of lower symmetry was looked for, except any that an order of spins or orbitals brings, so the crystal may be unstable against one.", "The values with spin–orbit coupling rest on a further run, with no atom moved and the spins started along c. All the others leave it out.", "The hull is built from a list of measured and predicted phases of these elements, in the same method. Most of those were relaxed by a learned potential and then loosely by DFT, which in a few left the potential's cell as it was.", "The energies of the metals with a U, and of O₂, F₂ and Cl₂, each have a shift that is fitted to measured formation enthalpies.", "The states at the Fermi level are averaged over about 0.1 eV.", "The formation energy is relative to Mn's fitted energy, fcc Rh, trigonal Te and O₂'s fitted energy.", "Our list of phases has no other structure of this formula, so none was compared.", "The magnetic orders were compared without spin–orbit coupling, which is strong on Rh, and can change which is lowest.", "r²SCAN+U can choose the wrong magnetic order, or give one to a crystal that really has none."], "caution": "Some of these results are doubtful; see the notes after them.", "values": {"formation_energy_eV_per_atom": -1.343, "energy_above_hull_meV_per_atom": 33, "band_gap_eV": 0.0, "states_at_fermi_level_per_eV_per_atom": 0.34, "unenhanced_sommerfeld_coefficient_mJ_per_K2_per_mol_of_atoms": 0.8, "density_g_per_cm3": 6.21, "volume_Å3_per_atom": 11.34, "magnetic_order": "ferrimagnetic", "kind_of_order_is_decided_in_this_method": true, "net_moment_μB_per_formula_unit": 4.0, "formation_energy_with_spin_orbit_eV_per_atom": -1.337, "band_gap_with_spin_orbit_eV": 0.0, "states_at_fermi_level_with_spin_orbit_per_eV_per_atom": 0.34, "dimensions_of_bonding": 3, "is_polar": false, "nearest_neighbours_Å": {"Te–O": 1.94, "Rh–O": 1.99, "Mn–O": 2.16}, "neighbours": {"Mn": "6 O at 2.16 Å [MnO₆ octahedron]", "Rh": "6 O at 1.99 Å [RhO₆ octahedron, angles 82 to 94°]", "Te": "6 O at 1.94 Å [TeO₆ octahedron, angles 84 to 93°]", "O": "1 Te at 1.94 Å, 1 Rh at 1.99 Å and 1 Mn at 2.16 Å"}, "shortest_distances_of_other_pairs_Å": {"Mn–Rh": 3.71}, "lowest_mixture_of_other_formulas": [{"formula": "Mn2TeO6", "space_group": "P312", "share_of_atoms": 0.5, "formation_energy_eV_per_atom": -1.665, "structure_is_from": "our own calculations"}, {"formula": "RhO2", "space_group": "P4_2/mnm", "share_of_atoms": 0.333, "formation_energy_eV_per_atom": -1.055, "structure_is_from": "the Materials Project"}, {"formula": "TeO2", "space_group": "P4_32_12", "share_of_atoms": 0.167, "formation_energy_eV_per_atom": -1.155, "structure_is_from": "the Materials Project"}], "energy_above_that_mixture_meV_per_atom": 33}, "structure": {"cell": {"a": 5.114, "c": 9.011}, "sites": [["Mn", "2b", 0, 0, 0], ["Rh", "2c", "1/3", "2/3", 0.25], ["Te", "2d", "2/3", "1/3", 0.25], ["O", "12i", 0.0075, 0.3564, 0.6321]], "relaxed_in": "r²SCAN+U (U = 1.7 eV on Mn)", "before_relaxation": {"source": "a calculated one from the Alexandria database", "space_group": "P-31c", "cell": {"a": 5.199, "c": 9.256}, "sites": [["Mn", "2b", 0, 0, 0], ["Rh", "2c", "1/3", "2/3", 0.25], ["Te", "2d", "2/3", "1/3", 0.25], ["O", "12i", 0.0058, 0.3576, 0.6337]]}}, "notes_on_the_results": {"notes": ["Through its 6 O, Mn shares corners with 6 Rh and 6 Te. Through its 6 O, Rh shares edges with 3 Te, and corners with 6 Mn. Through its 6 O, Te shares edges with 3 Rh, and corners with 6 Mn.", "Occupations of the d shells' natural orbitals, out of 1 for each spin, with U = 1.7 eV on Mn: Mn, majority 1.00, 0.99 × 2, 0.91 × 2 and minority 0.10 × 2, 0.03, 0.02 × 2.", "The electrons with a U may settle in several states, and this is the lowest that a search found in this cell.", "The crystal comes out as a metal with its U, which suits insulators: a U favours moments, and an order of charges or orbitals that would open a gap can be missed."]}, "run_times": {"relaxation_and_ground_state": ["The learned potential PET-OMat, first guess at the structure, which DFT may not use (18 atoms): 8 s on 4 vCPUs (Intel Xeon).", "r²SCAN+U single point (18 atoms, 48 k-points, spin-polarised): 3.1 min on 4 vCPUs (AMD EPYC).", "r²SCAN+U single point, 2 runs (18 atoms, spin-polarised, light settings): 17 s (196 k-points) and 26 s (128 k-points) on 16 vCPUs (AMD EPYC).", "r²SCAN+U search for the lowest filling of the orbitals, 2 runs (18 atoms, 18 k-points, spin-polarised, light settings): 13 to 18 s each on 4 vCPUs (AMD EPYC).", "r²SCAN+U single point, 4 runs (18 atoms, spin-polarised): from 14 s (48 k-points) to 34 s (144 k-points, light settings) on 4 vCPUs (AMD EPYC), summing to 78 s.", "r²SCAN+U single point, 24 runs (spin-polarised): from 10 s (18 atoms, 196 k-points, light settings) to 3.8 min (72 atoms, 192 k-points) on 16 vCPUs (AMD EPYC), summing to 14 min.", "r²SCAN+U relaxation, 6 runs (spin-polarised): from 21 s (18 atoms, 256 k-points, 6 steps) to 2.9 min (72 atoms, 56 k-points, 7 steps) on 16 vCPUs (AMD EPYC), summing to 8.1 min.", "r²SCAN+U single point with band energies, 3 runs (18 atoms, 432 k-points, spin-polarised): from 33 s (bands at 45 k-points) to 56 s (bands at 120 k-points) on 16 vCPUs (AMD EPYC), summing to 2.4 min.", "r²SCAN+U single point with density of states (18 atoms, 108 k-points, 864-point k-mesh for the density of states, spin-polarised): 27 s on 16 vCPUs (AMD EPYC).", "r²SCAN+U+SOC single point with density of states (18 atoms, 108 k-points, 864-point k-mesh for the density of states): 9.8 min on 16 vCPUs (AMD EPYC).", "Together these used 9.9 vCPU-hours."]}}